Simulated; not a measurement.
{"formula": "LiCeOS", "space_group": "P4/nmm", "property": "refractive index and optical absorption", "method": {"name": "r²SCAN by independent particles, moved to HSE06's gap, without excitons, local fields, phonons or spin–orbit coupling", "program": "dft", "known_error": "We have no test on magnets, and in our tests on 54 other crystals with direct gaps over 1.2 eV, it missed the refractive index measured below the gap by 3% on average."}, "notes": ["Spin–orbit coupling, which is left out, splits a partly filled f shell, and may change the gap and this spectrum markedly.", "The onsets share the error of HSE06's gap. We have no test on such magnets, and in our tests on 44 magnetic insulators of 3d metals HSE06 missed the measured gap by 0.7 eV on average.", "The remaining notes are on the crystal's structure and ground state.", "r²SCAN leaves the 4f electron of trivalent Ce at the Fermi level, which can make an insulator a metal. A partly filled 4f shell has several states in r²SCAN, and a calculation can end in one that is up to 0.1 eV per atom above the lowest.", "Beside the open 4f shell of trivalent Ce, Eu or Yb, the gap in r²SCAN usually opens at the 4f levels, and was 4 to 8 times too narrow in our tests on five oxides.", "r²SCAN can choose the wrong magnetic order, or give one to a crystal that really has none."], "caution": "Some of these results are doubtful; see the notes after them.", "structure": {"origin_choice": 2, "cell": {"a": 3.976, "c": 8.689}, "sites": [["Li", "2a", 0.75, 0.25, 0], ["Ce", "2c", 0.25, 0.25, 0.3582], ["O", "2b", 0.75, 0.25, 0.5], ["S", "2c", 0.25, 0.25, 0.8362]], "relaxed_in": "r²SCAN", "starting_structure": "a calculated one from the Alexandria database"}, "values": {"refractive_index_at_long_wavelengths": 2.04, "electronic_permittivity": 4.18, "refractive_index_at_589_nm": 2.09, "refractive_index_at_589_nm_by_polarisation": {"across c": 2.11, "along c": 2.06}, "birefringence_at_long_wavelengths": 0.053, "birefringence_at_589_nm": 0.062, "abbe_number": 28, "onset_of_direct_absorption_at_1_per_μm_eV": 3.15, "onset_above_band_gap_eV": 0.25, "onset_of_direct_absorption_at_10_per_μm_eV": 5.99, "direct_absorption_at_589_nm_per_μm": 0, "efficiency_of_an_ideal_solar_cell_0.5_μm_thick_by_direct_absorption_percent": 3.0}, "ground_state": {"method": "r²SCAN", "program": "dft", "energy_above_hull_meV_per_atom": 10, "magnetic_order": "antiferromagnetic", "kind_of_order_is_decided_in_this_method": false}, "notes_on_the_results": {"notes": ["Every transition is moved up by 2.30 eV, which makes the least direct gap 2.90 eV, as in HSE06. That is also its band gap.", "The transition across r²SCAN's least direct gap is forbidden or nearly so: its Kane energy 2|p|²/m is under 0.01 eV. No transition at that point up to 3.0 eV higher has a mean Kane energy of 1 eV.", "Some polarisation reaches 1 per μm at 3.06 eV, and at 3.23 eV all of them do, a spread of 0.17 eV. By axis, it is first reached at 3.09 eV across c and 3.20 eV along c. In between, the strongest absorption falls back to 1.7 per μm, at 3.19 eV.", "Up to 10 eV, the mean ε₂, smoothed by 0.1 eV, has peaks of 0.38 at 3.4 eV, 0.37 at 3.9 eV, 6.2 at 7.4 eV and 6.1 at 8.6 eV.", "Sunlight (AM1.5G) offers 2.4 mA/cm² above the band gap of 2.90 eV, of which a film 500 nm thick on a mirror, with no reflection at its front, absorbs 1.3. With only the radiative loss of a perfect absorber with that gap, a film's efficiency would be 3.0%. That is as uncertain as the absorption near the edge.", "The shift exceeds the gap that it corrects, so the strength of the absorption near the edge is uncertain. Where that absorption is strong, the index is uncertain too, even at long wavelengths. In a magnet one shift for all transitions is crude, and those within an ion's own shell, which colour many such crystals, are missing. Its magnetic order, with its orbitals, has less symmetry than the given structure, and so adds to any difference between polarisations. Domains, or warmth, would average that part out. r²SCAN misplaces the f levels of Ce, so the transitions from or to them are unreliable.", "The order of its spins splits polarisations that the given structure makes alike, so the spread of the onsets is unsure, and the birefringence may owe something to that order.", "The remaining notes are on the crystal's structure and ground state.", "The magnetic order is undecided, since the states that were compared may fill their orbitals differently.", "In its magnetic order, a distortion shifts atoms by up to 0.02 Å, which is averaged out in the structure that is given."]}, "run_times": {"this_property": ["HSE06 single point with band energies (16 atoms, 36 k-points, bands at 5 k-points, spin-polarised): 38 min on 16 vCPUs (Intel Xeon).", "r²SCAN single point with independent-particle optics, 2 runs (16 atoms, 150 k-points, spin-polarised): 2.2 min (1 k-point for the optics, 70 empty bands) and 18 min (104 empty bands, k·p interpolation between the k-points) on 16 vCPUs (Intel Xeon).", "Together these used 16 vCPU-hours."]}}